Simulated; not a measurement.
{"formula": "TiSi2", "space_group": "Fddd", "property": "dilute substitutional solute", "of": {"solute": "Pt"}, "method": {"name": "r²SCAN supercell, relaxed in a fixed cell and corrected for its strain", "program": "dft", "known_error": "In pure non-magnetic metals, plain r²SCAN missed 22 measured heats of solution by 0.13 eV on average and up to 0.5, 32 changes of volume by 0.6 Å³ and up to 3.8, with transition metals' the worst, and 18 bindings with a vacancy by 0.07 eV and up to 0.2, and all three heats at saturation were 0.3 to 0.7 eV too high; no compound was checked."}, "notes": ["One atom of Pt took the place of one of Ti or Si in a supercell of 48 atoms that repeats every 9.5 Å, and the atoms were relaxed in the fixed cell. Each of two unlike sites was calculated.", "No site between the atoms was calculated. Each relaxation kept its starting symmetry, so a lower form with less would have been missed. Zero-point motion and the entropy of vibrations are left out.", "The remaining notes are on the crystal's structure and ground state.", "A real form can lie above another if it is made at high pressure or temperature. DFT can also misrank two forms, as r²SCAN puts rutile above anatase, and hcp Co above bcc."], "values": {"replaces": "Ti", "heat_of_solution_from_its_element_eV": -0.37, "chemical_potential_of_the_replaced_atom_for_that_heat_from_its_element_eV": -1.59, "heat_of_solution_at_saturation_eV": 1.24, "change_of_volume_Å3_per_solute_atom": -1.4}, "structure": {"origin_choice": 2, "cell": {"a": 4.777, "b": 8.229, "c": 8.523}, "sites": [["Ti", "8a", 0.125, 0.125, 0.125], ["Si", "16f", 0.125, 0.4624, 0.125]], "relaxed_in": "r²SCAN", "starting_structure": "a measured one from the Crystallography Open Database"}, "ground_state": {"method": "r²SCAN", "program": "dft", "energy_above_hull_meV_per_atom": 23, "magnetic_order": "none"}, "notes_on_the_results": {"notes": ["Its heat of solution on Ti is −0.37 eV, counted from fcc Pt (space group Fm-3m), so dissolving it gives off heat. That is for the growth of the host that favours the solute most, with a chemical potential, counted from the element at 0 K, of −1.59 eV for Ti, in equilibrium with elemental Si. It would be 0.66 eV on Si, in the growth that favours each. At saturation the heat on Ti is 1.24 eV, with chemical potentials, counted from the elements at 0 K, of −1.61 eV for Pt and −1.59 eV for Ti, in equilibrium with elemental Si and solid TiPtSi from the Materials Project. The higher that is, the less dissolves.", "Relaxing moves the nearest atoms: 10 Si by 0.03 to 0.14 Å outwards. By the cell's stress and the host's bulk modulus, each atom of Pt would shrink the crystal by 1.4 Å³, or 10% of a mean atom's volume. The Pt has next to no moment.", "The remaining notes are on the crystal's structure and ground state.", "The crystal lies 23 meV per atom above another structure of this formula, one from the Materials Project in space group Cmcm."]}, "run_times": {"this_property": ["Choice of a supercell: 3 s on 16 vCPUs (Intel Xeon).", "r²SCAN single point, 3 runs (6 atoms, 12×12×12 k-mesh): 8 to 13 s each on 4 vCPUs, summing to 33 s.", "r²SCAN single point, 4 runs (48 atoms): from 30 s (3×3×3 k-mesh, spin-polarised) to 1.8 min (6×6×6 k-mesh) on 16 vCPUs, summing to 3.9 min.", "r²SCAN relaxation in a fixed cell, 4 runs (48 atoms, 3×3×3 k-mesh): from 22 s (4 steps) to 35 s (5 steps) on 16 vCPUs (AMD EPYC), summing to 1.7 min.", "Together these used 94 vCPU-minutes.", "Its runs, timed or not, include those on the perfect crystal, but not any shared ones behind its elements' energies and its competing phases."]}}